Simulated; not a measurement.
{"formula": "Ca11Al14O32", "space_group": "C2", "property": "pair of antisites", "of": {"defect": "Al and Ca on each other's sites", "charge": 0}, "method": {"name": "r²SCAN supercell, relaxed in a fixed cell", "program": "dft", "known_error": "It wasn't checked against measurement; in our tests larger cells changed it by up to 0.52 eV, and may change it by more where the two atoms aren't neighbours or leave their sites."}, "notes": ["Two nearby atoms of unlike elements, from among Al and Ca, were exchanged in a supercell of 114 atoms that repeats every 11.9 Å, and all atoms were relaxed in the fixed cell.", "Only the neutral defect was calculated, though in a crystal with a gap a charged one may cost less.", "An element's sites are numbered in the order in which the structure lists them.", "The remaining notes are on the crystal's structure and ground state.", "The gap in r²SCAN is typically 20 to 30% too narrow, by our tests."], "structure": {"cell": {"a": 16.972, "b": 11.986, "c": 11.945, "beta": 134.74}, "sites": [["Ca", "2a", 0, 0, 0], ["Ca", "2a", 0, 0.4742, 0], ["Ca", "2b", 0, 0.7275, 0.5], ["Ca", "4c", 0.1124, 0.8637, 0.8609], ["Ca", "4c", 0.1338, 0.3558, 0.3882], ["Ca", "4c", 0.2477, 0.1111, 0.6321], ["Ca", "4c", 0.2499, 0.6098, 0.8871], ["Al", "2a", 0, 0.7359, 0], ["Al", "2b", 0, 0.9886, 0.5], ["Al", "4c", 0.017, 0.5936, 0.2498], ["Al", "4c", 0.0176, 0.1269, 0.2868], ["Al", "4c", 0.1255, 0.3592, 0.8735], ["Al", "4c", 0.2263, 0.8772, 0.2124], ["Al", "4c", 0.2325, 0.8434, 0.7496], ["Al", "4c", 0.2492, 0.6098, 0.6251], ["O", "4c", 0.0325, 0.2602, 0.7382], ["O", "4c", 0.0434, 0.4652, 0.8492], ["O", "4c", 0.0556, 0.6449, 0.1548], ["O", "4c", 0.0622, 0.0582, 0.4525], ["O", "4c", 0.0644, 0.6787, 0.748], ["O", "4c", 0.0683, 0.0458, 0.8844], ["O", "4c", 0.0948, 0.8274, 0.034], ["O", "4c", 0.1008, 0.8968, 0.6555], ["O", "4c", 0.1475, 0.5534, 0.436], ["O", "4c", 0.1497, 0.1633, 0.3613], ["O", "4c", 0.1805, 0.4235, 0.2456], ["O", "4c", 0.1918, 0.0145, 0.2232], ["O", "4c", 0.1926, 0.7106, 0.6571], ["O", "4c", 0.2148, 0.4128, 0.8607], ["O", "4c", 0.2174, 0.3052, 0.0659], ["O", "4c", 0.2189, 0.2957, 0.6302]], "relaxed_in": "r²SCAN", "starting_structure": "a calculated one from the Materials Project"}, "values": {"energy_to_exchange_two_nearby_atoms_eV": 2.67}, "ground_state": {"method": "r²SCAN", "program": "dft", "energy_above_hull_meV_per_atom": 14, "magnetic_order": "none"}, "notes_on_the_results": {"notes": ["The cheapest pair is Al6–Ca5 (3.54 Å), whose exchange takes 2.67 eV.", "The mean distance to the atoms that were nearest to each site goes from 1.76 to 2.20 Å with Ca on Al6's site (4 O) and from 2.37 to 2.06 Å with Al on Ca5's site (5 O, which end at 1.71 to 3.06 Å). Those atoms are each site's nearest before the swap, and needn't be so afterwards. The distances that shorten by 0.4 Å or more, to under 3.6 Å, are 1 Al–O from 2.26 to 1.71 Å, 2 Al–O from 2.42 to 1.83 Å, 1 Al–O from 2.36 to 1.86 Å, 1 Al–Al from 3.09 to 2.67 Å, 2 Al–Al from 3.62 to 3.13 Å, 1 Ca–O from 3.96 to 3.50 Å and 7 more, which may include new bonds. In all, 1 Al and 2 O move by 0.6 to 0.8 Å.", "The crystal's gap in r²SCAN is 3.83 eV, and the swap leaves no level deep in it, and no free electrons or holes.", "A learned potential (PET-OMat) gave DFT its first guesses, and found no other low minimum by pushing the atoms around this pair, leaving aside any in which it goes back. Also relaxed: Al7–Ca5 (3.63 Å), 0.17 eV higher; Al6–Ca6 (3.56 Å), 0.19 eV higher; Al4–Ca5 (3.09 Å), 0.36 eV higher; Al7–Ca6 (3.58 Å), 0.49 eV higher; Al6–Ca7 (3.17 Å), 0.78 eV higher; Al6–Ca4 (3.16 Å) from its first guess, 0.81 eV higher; Al7–Ca4 (3.13 Å), 0.84 eV higher; Al4–Ca6 (3.10 Å), 0.86 eV higher; Al3–Ca4 (3.60 Å), 0.87 eV higher; Al2–Ca6 (3.60 Å), 0.93 eV higher; Al6–Ca4 (3.16 Å) from a pushed guess, 0.94 eV higher; Al7–Ca2 (3.59 Å), 0.94 eV higher; and 3 more. Further pairs were relaxed only with that potential, which puts Al8–Ca5 (3.65 Å), Al3–Ca7 (3.58 Å), Al6–Ca1 (3.10 Å) and 51 more higher, though it can misrank them, but can't rule out Al3–Ca6 (3.17 Å)."]}, "run_times": {"this_property": ["The learned potential PET-OMat, relaxations of a supercell with an antisite pair (114 atoms, 70 defect positions): 4.8 min on 16 vCPUs (AMD EPYC).", "r²SCAN relaxation in a fixed cell, 17 runs (114 atoms, 4 k-points): from 16 s to 73 s (both of those: 5 steps) on 16 vCPUs, summing to 9.4 min.", "r²SCAN single point, 33 runs (114 atoms): from 19 s to 2.5 min (both of those: 4 k-points, spin-polarised) on 16 vCPUs, summing to 28 min.", "r²SCAN single point, 2 runs (57 atoms): 19 s (2×2×2 k-mesh) and 57 s (24 k-points) on 4 vCPUs (Intel Xeon 6975P-C).", "Together these used 11 vCPU-hours.", "Its runs, timed or not, include those on the perfect crystal."]}}